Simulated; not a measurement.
{"formula": "Ni2GeSi", "space_group": "Pmn2_1", "property": "phonon-limited electrical resistivity", "method": {"name": "Harmonic phonons and their coupling to the electrons by linear response in r²SCAN, without spin–orbit coupling, and then the Boltzmann equation, whose result our own script scales to the converged plasma energy", "program": "dft", "known_error": "In our tests it gave 0.35 to 1.6 times the measured resistivities of 37 compounds, and typically 0.85 times."}, "notes": ["Ge and Si are ordered here on sites with like surroundings, over which a real sample may mix them at random. The resistivity is the ordered model's. Scattering by disorder is left out, and can far outweigh the phonons', so the disordered alloy's may be many times higher.", "The mesh of phonons stands for a supercell 11 Å wide. The electrons' smearing of 0.4 eV, with which the phonons were calculated, can hide a weak charge-density wave. For the sums over the Fermi surface, the phonons and their coupling were interpolated onto a much denser mesh.", "The resistivity that is given without an axis is the inverse of the conductivity's mean over directions, the mean free path is a mean too, and the plasma energy a root mean square.", "In our tests on 20 superconductors, λ in r²SCAN was typically 1.5 times the value inferred from experiment."], "values": {"resistivity_300K_microohm_cm": 11, "resistivity_by_axis_300K_microohm_cm": {"a": 11, "b": 11, "c": 11}, "resistivity_rise_300K_percent_per_K": 0.37, "resistivity_77K_microohm_cm": 1.5, "resistivity_of_8nm_wire_along_best_of_three_axes_300K_microohm_cm": 19, "current_weighted_mean_free_path_300K_nm": 12, "drude_lifetime_300K_fs": 16, "electronic_thermal_conductivity_by_wiedemann_franz_300K_W_per_m_K": 68, "plasma_energy_eV": 5.3, "plasma_energy_by_axis_eV": {"a": 5.5, "b": 5.5, "c": 4.8}, "root_mean_square_fermi_speed_1e6_m_per_s": 0.72, "states_of_both_spins_at_fermi_level_per_eV_per_atom": 0.26, "electron_phonon_coupling_lambda": 0.24, "transport_electron_phonon_coupling": 0.28, "phonon_energy_below_which_half_of_the_transport_coupling_lies_meV": 18, "phonon_energy_below_which_half_of_the_resistivity_at_77K_lies_meV": 15}, "structure": {"cell": {"a": 3.365, "b": 5.26, "c": 5.691}, "sites": [["Ni", "2a", 0, 0.2319, 0], ["Ni", "2a", 0, 0.7556, 0.1206], ["Ge", "2a", 0, 0.5643, 0.7282], ["Si", "2a", 0, 0.0655, 0.3945]], "relaxed_in": "r²SCAN", "starting_structure": "a calculated one from the Open Quantum Materials Database"}, "ground_state": {"method": "r²SCAN", "program": "dft", "energy_above_hull_meV_per_atom": 36, "magnetic_order": "none"}, "notes_on_the_results": {"notes": ["In μΩ cm, the resistivity is 1207 times the transport coupling, λ_tr, over the square of the plasma energy in eV, times 0.94 for how fully 300 K excites the phonons, and times 0.95 for the rest: the current favours the states that scatter least, and the bands change within kT of the Fermi level. The rise with temperature and the value at 77 K are by Ziman's formula, which at 77 K lay 10 to 80% above the full Boltzmann equation in our tests.", "The wire is a square one along b, the best of three directions at right angles, whose walls scatter every electron diffusely. Wires in other directions may differ: in our two tests on cubic metals, they gave up to 7% more in NiAl, and about twice as much in ReO₃.", "The mean free path isn't scaled to the converged plasma energy, and its convergence with the mesh for the Fermi surface wasn't checked. With an eighth of the points on the mesh for the Fermi surface, the resistivity comes out 1% lower, and the wire's differs by under 1%. The full mesh's density of states is within 3% of the converged one. The phonons' own mesh wasn't refined. At q = (0, 0, 0.5), q = (0, 0.5, 0), q = (0, 0.5, 0.5), q = (0.5, 0, 0), q = (0.5, 0.5, 0) and q = (0.5, 0.5, 0.5) in the reciprocal axes of the cell that is given, where a distortion would double the primitive cell, the phonons are merely interpolated, so an instability there could be missed."]}, "run_times": {"this_property": ["r²SCAN single point, 2 runs (8 atoms): 7 s (90 k-points) and 18 s (840 k-points) on 4 vCPUs (AMD EPYC).", "r²SCAN relaxation, 2 runs (8 atoms): 11 s (400 k-points, 7 steps) and 13 s (840 k-points, 5 steps) on 16 vCPUs (AMD EPYC).", "r²SCAN DFPT electron–phonon coupling with its ground state, Boltzmann resistivity and Eliashberg equations (8 atoms, 486 k-points, 18-point q-mesh, 9,216-point fine k- and q-mesh): 38 min on 60 vCPUs (Intel Xeon).", "Together these used 38 vCPU-hours."]}}